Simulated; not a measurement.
{"formula": "ZnAsF5", "space_group": "C2/c", "property": "orbital make-up of the electronic states", "method": {"name": "r²SCAN, with Löwdin's projections of the states", "program": "our DFT code", "known_error": "In our tests on 61 crystals, our DFT code and VASP agreed within 0.05 eV on a centre and 1 point on a share nine times in ten, but another choice of orbitals often changes a share by 10 to 60% of itself, and typically moves a centre by 0.1 eV, or by 0.3 for an early metal's d and 0.7 for a metal's p."}, "notes": ["Our DFT code projects the states on free atoms' orbitals, made orthogonal by Löwdin's method, and our own script averages over energy, so counts and shares are approximate.", "A shell's centre is the mean energy of the middle 80% of its filled states, over all its element's atoms, and its marks are the means around their 10% and 90% points. Its count includes its share of the bonds, so a formally empty shell has one too.", "What a shell has below the lowest energy that is counted, as in the 2s bands of N, O and F, is left out, so its count can be short.", "In our tests against measurement (in arXiv:1505.05245 and arXiv:2007.11150), r²SCAN put the d states of Zn and Cd 1.6 to 3.2 eV too high.", "Energies are from the valence-band top, and states are counted down to −12 eV, or −17 for Zn 3d and As 4s. A shell may have gaps between its marks, so its centre is a mean and needn't be a level. Weight in a distant band can pull a mark far out, and the centre too.", "The shares of the highest filled and the lowest empty state are means over any states that are degenerate with them. Those within 0.3 eV can differ, since a flatter band nearby can outweigh that state.", "The rest of the states lies in shells that aren't named, such as most elements' outer s, or in no orbital, as between the atoms. Most metals' empty p shells aren't projected on, so their neighbours' counts and shares take in part of that weight.", "The remaining notes are on the crystal's structure and ground state.", "The gap of a halide in r²SCAN is typically 25 to 35% too narrow, by our tests."], "caution": "The crystal's structure or ground state is in some doubt; see the notes after the results.", "structure": {"cell": {"a": 7.144, "b": 7.391, "c": 7.218, "beta": 102.6}, "sites": [["Zn", "4a", 0, 0, 0], ["As", "4e", 0, 0.441, 0.25], ["F", "4e", 0, 0.9152, 0.25], ["F", "8f", 0.1027, 0.2704, 0.1307], ["F", "8f", 0.2216, 0.4242, 0.4632]], "relaxed_in": "r²SCAN", "starting_structure": "a calculated one from the Alexandria database"}, "values": {"filled_shells": {"Zn 3d": {"electrons_per_atom": 9.9, "centre_eV": -3.45, "lower_mark_eV": -5.0, "upper_mark_eV": -1.4}, "As 4s": {"electrons_per_atom": 1.6, "centre_eV": -6.46, "lower_mark_eV": -9.9, "upper_mark_eV": -0.3}, "As 4p": {"electrons_per_atom": 1.3, "centre_eV": -4.33, "lower_mark_eV": -6.1, "upper_mark_eV": -0.4}, "F 2p": {"electrons_per_atom": 5.6, "centre_eV": -3.36, "lower_mark_eV": -6.0, "upper_mark_eV": -1.2}}, "shares_within_0.3_eV_of_the_valence_band_top_percent": {"F 2p": 57, "As 4s": 18, "Zn 3d": 14, "As 4p": 10, "the rest": 1}, "shares_within_0.3_eV_of_the_conduction_band_bottom_percent": {"As 4p": 68, "F 2p": 16, "the rest": 15}, "shares_of_the_highest_filled_state_percent": {"F 2p": 55, "Zn 3d": 21, "As 4s": 14, "As 4p": 9, "the rest": 2}, "shares_of_the_lowest_empty_state_percent": {"As 4p": 62, "F 2p": 15, "the rest": 22}}, "ground_state": {"method": "r²SCAN", "program": "our DFT code", "energy_above_hull_meV_per_atom": 96, "magnetic_order": "none"}, "notes_on_the_results": {"notes": ["The remaining notes are on the crystal's structure and ground state.", "The crystal's relaxation moved far from the starting structure."]}, "run_times": {"this_property": ["Our DFT code, r²SCAN single point with density of states (14 atoms, 100 k-points, 968-point k-mesh for the density of states): 21 s on 16 vCPUs (AMD EPYC)."]}}